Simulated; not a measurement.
{"formula": "K3Cd2SbO6", "space_group": "C2/m", "property": "point defect", "of": {"defect": "F on O's site", "site": ["O", "4i", 0.2735, 0, 0.6895]}, "method": {"name": "r²SCAN supercell at one k-point, searched from several starting structures in PBEsol, corrected for its size, and set against HSE06's band edges", "program": "VASP 6.6.1, with our DFT code for the band edges and the permittivity, and pydefect 0.10.1 for the correction"}, "notes": ["Charges from +1 to −1 were calculated, in a supercell of 60 atoms whose images lie 9.8 Å apart. There, at one mean-value k-point, away from Γ, VASP relaxed twelve defect structures with PBEsol, and then, with r²SCAN, the best at each charge that the defect held. A relaxation stops, often at its first step in the second functional, once it is predicted to gain under 4 meV more in the first or 8 meV in the second, and that gain is counted. One that runs out of steps may have up to 50 meV left. The size correction (after Kumagai and Oba) uses a static permittivity of 7.8 to 11.8 by axis. Of two sites it is on the one that is lowest at a charge of +1, by 0.04 eV in PBEsol. Its other charges were started only there, and on another site its levels may differ.", "The remaining notes are on the crystal's structure and ground state.", "The gap of an oxide of Zn, Cd, In or tetravalent Sn in r²SCAN is often half the real one."], "caution": "Some of these results are doubtful; see the notes after them.", "values": {"host_band_gap_eV": 3.33, "stable_charges": [1, 0], "further_charges_may_be_stable": true, "transition_levels": [{"charges": "+1/0", "above_valence_band_eV": null, "below_conduction_band_eV": null}], "formation_energy_with_fermi_level_at_valence_band_top_eV": {"+1": -1.53, "0": null, "-1": 4.91}, "formation_energy_with_fermi_level_in_mid_gap_eV": 0.13, "growth_for_these_energies": {"favours_the_defect": "most", "chemical_potentials_from_elements_at_0_K_eV": {"F": -4.3, "O": -2.32}, "in_equilibrium_with": ["solid CdO from the Materials Project", "solid KF from the Materials Project", "solid KSbO₂ from the Materials Project"]}, "unpaired_electrons": {"+1": 0, "0": 1}}, "structure": {"cell": {"a": 5.797, "b": 10.029, "c": 6.353, "beta": 107.64}, "sites": [["K", "2a", 0, 0, 0], ["K", "4g", 0, 0.324, 0], ["Cd", "4h", 0, 0.1659, 0.5], ["Sb", "2d", 0, 0.5, 0.5], ["O", "4i", 0.2735, 0, 0.6895], ["O", "8j", 0.2084, 0.3542, 0.6859]], "relaxed_in": "r²SCAN", "starting_structure": "a calculated one from the Alexandria database"}, "ground_state": {"method": "r²SCAN", "program": "our DFT code", "energy_above_hull_meV_per_atom": 0, "magnetic_order": "none"}, "notes_on_the_results": {"notes": ["Aligned by the mean electrostatic potential, HSE06's valence-band top lies 0.76 eV below r²SCAN's, and its conduction-band bottom 0.24 eV above r²SCAN's, whose gap is 2.32 eV with the supercell's settings. These values leave out spin–orbit coupling, which hardly changes the ground state's gap. Unless it is said below, a deep level stays put while those edges move, so its depth changes by that edge's shift.", "It isn't known whether the defect can turn negative.", "At a charge of +1, it has 1 Sb at 2.22 Å, 2 Cd at 2.56 Å and 3 K at 2.64 to 2.88 Å, where O had 1 Sb at 2.03 Å, 2 Cd at 2.36 Å and 3 K at 2.68 to 2.88 Å. At a charge of 0 the defect has the localised electron. 28% of its orbital is on one Sb, with 50% in all on four O nearby. The Sb's 5 bonds to O, of 1.97 to 1.99 Å, lengthen by between 0.00 and 0.12 Å, and its bond to F, of 2.22 Å, lengthens by 0.53 Å. A bond breaks between one F and one Sb, which part from 2.22 to 2.75 Å.", "At a charge of −1 it or the atoms near it can rearrange, but the best such structure that was found misses being stable by 0.41 eV where it comes nearest: it has 3 K at 2.41 to 2.59 Å, 2 Cd at 2.47 Å and 1 Sb at 2.84 Å, where O had 1 Sb at 2.03 Å, 2 Cd at 2.36 Å and 3 K at 2.68 to 2.88 Å, and lies 0.9 Å off the site.", "The following capture's numbers are only for information, and aren't settled, since the energy of one of its two charges isn't. At a charge of 0 the defect can capture a hole from the valence-band top, which frees 2.70 eV. The atoms then move, by 3.3 amu^½ Å in mass-weighted distance, and give 1.47 eV to phonons, so the emission peaks at 1.23 eV. Of that relaxation, 0.34 eV is the correction for the cell's size, mostly for the ions' polarisation beyond it. The motion and its forces are only those within the cell. By the forces that set off that motion, the phonons' mean energy is 50 meV, and so the Huang–Rhys factor is 30. That makes the band 0.64 eV wide at half its height in the cold, and 0.74 eV at 300 K. The two states' parabolas cross 0.26 eV up, which is the classical barrier to capture without light. Any error in HSE06's gap passes into these energies.", "At a charge of 0 the electron is loosely trapped. In our tests such ones came out up to 1.1 eV deeper than in HSE06, so that charge's energy and levels aren't settled.", "These numbers aren't settled, and are only for information. With the Fermi level at the valence-band top, the formation energy came out at 1.17 eV at a charge of 0. A localised carrier's energy is from an orbital of the distorted cell without it, and moves with its band edge from r²SCAN to HSE06. Counted from the valence-band top, the runs put the level (+1/0) at 2.70 eV.", "F₂ and O₂ are taken as no richer than at 1000 K and 1 bar, and all else is at 0 K. With the Fermi level less than 1.53 eV above the valence-band top its energy is below zero, so it would form until it had pushed the Fermi level back.", "Only the nearest neighbours are listed, so longer bonds may be left out. HSE06 often makes so wide a gap too narrow, by a few tenths of an eV or, in the widest, by over 2 eV, so levels may lie further from one edge or both than is given, and one just inside the true gap may be missed. The edges' error also passes into the formation energies of charged states, and of those with a shallow or localised carrier."], "on_the_method": {"known_error": "Twenty donors' levels were 0.15 eV from measured ones on average, but the seven deeper than 0.1 eV were 0.4 off and the worst 1.4; formation energies were 0.5 eV off for Schottky and Frenkel pairs, nearly all in halides, and a like calculation of neutral oxygen vacancies was 0.8 eV off."}}, "run_times": {"this_property": ["Our DFT code, r²SCAN single point (12 atoms, 60 k-points): 20 s on 4 vCPUs (Intel Xeon Platinum 8259CL).", "Our DFT code, HSE06 single point with band energies (12 atoms, 63 k-points, bands at 4 k-points): 2.4 min on 16 vCPUs (Intel Xeon).", "Our DFT code, r²SCAN single point with band energies (12 atoms, 5×5×5 k-mesh, bands at 4 k-points): 20 s on 4 vCPUs (Intel Xeon).", "Our DFT code, r²SCAN DFPT Γ-point phonons, permittivity and Born charges with their ground state (12 atoms, 100 k-points, further k-points of its own for the field's response): 39 s on 16 vCPUs (Intel Xeon).", "pydefect, finite-size charge corrections, 14 runs: 1 to 3 s each on 4 vCPUs (AMD EPYC), summing to 27 s.", "Its runs, timed or not, include those on the perfect crystal, and any on an element, but not those behind its hull of competing phases."]}}